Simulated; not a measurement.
{"formula": "RbTi2(PO4)3", "space_group": "R-3c", "property": "the elastic constants, and the bulk, shear and Young's moduli", "method": {"name": "small strains, starting from the crystal as relaxed in r²SCAN+D4", "program": "our DFT code", "run_in": "r²SCAN+D4", "as_run": ["Our DFT code strained the relaxed crystal, in r²SCAN+D4."], "by_quantity": ["bulk modulus: r²SCAN+D4, Hill's mean"], "in_general": "The cell is strained slightly along each independent direction, its atoms are relaxed, and the elastic constants are read from the stresses, in the ground state's own method and magnetic order. The moduli are Hill's means for a dense polycrystal at 0 K. They say how a perfect crystal gives at first, and nothing of when it yields or breaks. Our DFT code, VASP or ABINIT gives the forces and stresses, and our own scripts fit the constants to them. Outside our DFT code they also relax the atoms, and they correct VASP's stress for its cutoff."}, "notes": ["Our DFT code strained the relaxed crystal, in r²SCAN+D4."], "values": {"bulk_modulus_in_GPa": 128, "shear_modulus_in_GPa": 62, "Young's_modulus_in_GPa": 161}, "structure": {"cell": {"a": 8.311, "c": 23.634}, "sites": [["Rb", "6b", 0, 0, 0], ["Ti", "12c", 0, 0, 0.1511], ["P", "18e", 0.2792, 0, 0.25], ["O", "36f", 0.0315, 0.201, 0.8978], ["O", "36f", 0.0669, 0.2126, 0.1995]], "relaxed_in": "r²SCAN+D4", "starting_structure": "a measured one from the Crystallography Open Database"}, "notes_on_the_results": {"notes": ["Elastic constants in GPa (atoms relaxed under strains of about 1%, x along a and y in the plane of a and b): C₁₁ = 178, C₁₂ = 73.1, C₁₃ = 111, C₃₃ = 243, C₄₄ = 87.0, C₁₄ = −12.6.", "A polycrystal, by Hill's mean: bulk modulus 128 GPa, shear modulus 62.3 GPa, Young's modulus 161 GPa, Poisson's ratio 0.29.", "A scan of these strained cells with the program dftd4 found no sharp step in D4."]}, "run_times": {"this_calculation": ["Our DFT code, r²SCAN+D4 relaxation in a fixed cell for the elastic constants, 5 runs (36 atoms, 50 k-points): from 8 s (1 step) to 62 s (7 steps) on 16 vCPUs, summing to 3.2 min.", "dftd4, D4 dispersion coefficients under strain (36 atoms): 1 s on 4 vCPUs (Intel Xeon).", "Together these used 51 vCPU-minutes."]}}